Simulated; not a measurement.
{"molecule": "Ti(OEt)2", "what": "The cross section and rate for the ionisation of diethoxotitanium by electrons, with its polarisability, in the gas", "formula": "C4H10O2Ti", "ligands": {"OEt": "ethoxo"}, "about": "Each species is calculated as one molecule in vacuum, in its lowest form found. Molecules are chosen to fill series, and some have never been made.", "series": ["The ions of M(OEt)2, in the gas", "The ions of TiX2, in the gas", "The ions of TiCl₂₋ₙ(OEt)ₙ, in the gas", "The ions of Ti(OEt)ₙ, in the gas"], "method": {"structure": "The lowest form found of the neutral, a triplet, from starts that the learned potential OrbMol-v2 proposed. It was relaxed in ωB97X-D3(BJ), in PySCF.", "cross_section": "The binary-encounter-Bethe (BEB) model of Kim and Rudd (Phys. Rev. A 50, 3954), a formula with no fitted constant, on the binding and kinetic energies of Hartree–Fock orbitals from PySCF 2.15.1. Those are in def2-TZVP. The level with the largest share (99%) of the orbital that ωB97X-D3(BJ)'s ion lacks is moved to ωB97M-V's vertical ionisation energy, as is any that lies above that, and the others keep Hartree–Fock's energies, which are often too deep. The rates depend strongly on those levels, so they're rougher than the peak. It's the total over all the ions that a collision gives, but leaves out excitation followed by autoionisation. Orbitals of like energies are listed together. Atoms beyond Ne have that basis uncontracted, and SBKJC core potentials, after Huo and Kim (Chem. Phys. Lett. 319, 576). Ionisation from those cores is left out.", "on_G₀W₀'s_levels": "The same sum, on ωB97X-D3(BJ)'s orbitals in that basis, with their binding energies from PySCF's G₀W₀ (density-fitted, by analytic continuation), and with no level moved. Each estimates a band of the photoelectron spectrum, without spin–orbit coupling, though beyond about 20 eV a real band often breaks up into satellites. Levels that DFT puts deeper than 40 eV only keep DFT's energies, and are marked so. A level's make-up is Löwdin's, in the free atoms' orbitals. Each spin has levels of its own, which only roughly stand for the ion's multiplets.", "dipole_and_polarisability": "ωB97M-V without its VV10 term, in PySCF, with all electrons in x2c-TZVPPall and diffuse functions. The polarisability is the electronic part alone, from the dipole in small static fields."}, "checks_against_measurements": ["On 1 measured peak cross section of a transition metal's compound, BEB on Hartree–Fock's levels is off by 0.30 Å² (2.0%), but that is too few to judge. BEB on G₀W₀'s levels is off by 9.7%.", "The rates, and the cross sections away from the peak, aren't checked.", "On 23 measured first photoelectron bands of transition metals' compounds (mostly closed shells), G₀W₀ is off by a mean of 0.25 eV (2.6%) and at most 0.7 eV, which passes the limit of 5% that was set beforehand. Their deeper levels aren't checked.", "On 16 measured polarisabilities (of hydrides, halides, three metallocenes and OsO4), ωB97M-V is off by a mean of 0.31 Å³ (3.6%), which passes the limit of 6% that was set beforehand, as do its trends. It had no case like this one, so this counts as unchecked."], "vertical_ionisation_energy_eV": {"ωB97M-V": 6.44, "PBE0-D3(BJ)": 6.46, "r²SCAN-D4": 6.45, "B2GP-PLYP-D3(BJ)": 6.41, "CCSD(T)": 6.49}, "Hartree–Fock_orbitals_[binding_eV,kinetic_eV,electrons]": [[7.4, 44.5, 1, "moved to the ionisation energy"], [11.1, 54.6, 2], [11.4, 49.6, 3], [11.7, 49.6, 3], [11.8, 98.0, 1], [14.0, 33.6, 8], [15.3, 47.0, 2], [15.5, 41.0, 2], [16.5, 40.8, 2], [17.1, 28.9, 4], [17.3, 44.5, 2], [22.3, 40.6, 4], [26.9, 40.3, 4], [34.9, 70.7, 3], [35.5, 70.6, 1], [47.2, 65.9, 2], [48.4, 63.3, 1], [51.0, 65.1, 3], [78.0, 37.0, 1], [80.8, 37.1, 1], [305.8, 436.0, 8], [558.2, 794.4, 4]], "BEB_cross_section_Å²": {"8 eV": 0.233, "10 eV": 0.517, "12 eV": 0.913, "15 eV": 2.34, "20 eV": 5.86, "30 eV": 11.3, "50 eV": 16.0, "70 eV": 17.3, "100 eV": 17.2, "200 eV": 14.1, "500 eV": 8.49, "1000 eV": 5.2}, "its_peak": {"eV": 81, "Å²": 17.5}, "BEB_rate_coefficient_for_Maxwellian_electrons_m³_per_s": {"kT = 2 eV": {"value": 7.3e-16, "with_the_methods'_highest_and_lowest_ionisation_energies": [7.1e-16, 7.4e-16]}, "kT = 3 eV": {"value": 4.1e-15, "with_the_methods'_highest_and_lowest_ionisation_energies": [4.1e-15, 4.2e-15]}, "kT = 5 eV": {"value": 2.3e-14, "with_the_methods'_highest_and_lowest_ionisation_energies": [2.3e-14, 2.3e-14]}, "kT = 10 eV": {"value": 1.2e-13, "with_the_methods'_highest_and_lowest_ionisation_energies": [1.1e-13, 1.2e-13]}}, "on_G₀W₀'s_levels": {"G₀W₀_levels_[binding_eV,kinetic_eV,electrons,make-up]": [[6.5, 49.0, 1, "51% Ti 4s, 45% Ti 3d"], [7.7, 102.8, 1, "93% Ti 3d"], [10.1, 54.6, 4, "70% O 2p"], [10.5, 52.9, 4, "54% O 2p"], [13.2, 33.6, 4, "45% C 2p, 34% H 1s"], [13.2, 37.9, 2, "44% C 2p, 34% H 1s"], [13.5, 31.7, 2, "52% C 2p, 37% H 1s"], [14.0, 47.0, 2, "49% C 2p, 36% O 2p"], [14.3, 40.2, 2, "58% C 2p, 26% O 2p"], [15.2, 41.0, 2, "42% C 2p, 31% O 2p"], [15.9, 28.2, 4, "58% C 2p, 24% H 1s"], [15.9, 45.8, 2, "38% O 2p, 35% C 2p"], [19.9, 41.9, 2, "31% H 1s, 30% C 2s"], [20.1, 42.3, 2, "31% C 2s, 29% H 1s"], [23.7, 42.0, 4, "50% C 2s, 26% H 1s"], [29.7, 70.4, 4, "62% O 2s"], [42.1, 64.4, 3, "98% Ti 3p", "DFT's"], [43.7, 64.7, 3, "98% Ti 3p", "DFT's"], [67.4, 36.6, 1, "98% Ti 3s", "DFT's"], [68.8, 36.7, 1, "98% Ti 3s", "DFT's"], [279.9, 435.5, 8, "99% C 1s", "DFT's"], [522.1, 793.8, 4, "100% O 1s", "DFT's"]], "BEB_cross_section_Å²": {"8 eV": 0.215, "10 eV": 0.579, "12 eV": 1.51, "15 eV": 3.48, "20 eV": 7.7, "30 eV": 13.8, "50 eV": 18.8, "70 eV": 20.1, "100 eV": 19.8, "200 eV": 16.0, "500 eV": 9.59, "1000 eV": 5.86}, "its_peak": {"eV": 78, "Å²": 20.2}, "BEB_rate_coefficient_for_Maxwellian_electrons_m³_per_s": {"kT = 2 eV": 9.5e-16, "kT = 3 eV": 5.6e-15, "kT = 5 eV": 3e-14, "kT = 10 eV": 1.4e-13}, "agreement": "Its first level, at 6.51 eV, is 1% above ωB97M-V's vertical ionisation energy. Its peak is 16% above that on Hartree–Fock's levels, and its rate at kT = 3 eV is 35% above theirs."}, "in_ωB97M-V": {"dipole_moment_D": 0.34, "mean_polarisability_Å³": 16.8}, "atoms_in_ωB97X-D3(BJ)_Å": "Ti 0.000 0.000 0.000; C -0.285 -3.888 0.497; C 0.162 -3.120 -0.740; O 0.132 -1.737 -0.528; H -0.257 -4.975 0.316; H -1.315 -3.609 0.773; H 0.373 -3.662 1.351; H 1.188 -3.423 -1.020; H -0.492 -3.371 -1.596; C -1.068 2.157 3.107; C -0.546 2.631 1.757; O -0.274 1.557 0.903; H -1.278 3.013 3.769; H -1.999 1.582 2.980; H -0.328 1.509 3.602; H 0.376 3.226 1.898; H -1.288 3.298 1.279", "run_times": ["ωB97X-D3(BJ) relaxations of a neutral species, with its vibrations, and its single points in four functionals and with spin–orbit coupling, and its ions at that structure, its Hartree–Fock orbitals and its dipole in small fields, in PySCF (17 atoms): 1,161 s on 8 vCPUs (Intel Xeon).", "ωB97X-D3(BJ) single points of a neutral and its cation, with the neutral's Hartree–Fock orbitals and G0W0 levels, in PySCF (17 atoms): 240 s on 8 vCPUs (Intel Xeon)."]}